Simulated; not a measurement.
{"formula": "CsK3Ag2As2", "space_group": "Pm", "property": "effective masses", "method": {"name": "r²SCAN+rVV10 without spin–orbit coupling or phonons, as the bare bands' conductivity masses, averaged over each edge's carriers at 300 K", "program": "The DFT code and BoltzTraP2 26.3.1", "known_error": "We have no test on bands as narrow as its holes', whose masses depend strongly on the functional, and whose real carriers often hop as small polarons, while in our tests the electrons' masses of 12 semiconductors were 8% off HSE06's."}, "notes": ["A carrier's mass is the harmonic mean over directions.", "The distance to the next band is the least at one k-point, among the states within 0.1 eV of the edge.", "Coordinates of k are in the reciprocal axes of the conventional cell.", "The remaining notes are on the crystal's structure and ground state.", "The gap in r²SCAN+rVV10 is typically 20 to 30% too narrow, by our tests."], "caution": "Some of these results are doubtful; see the notes after them.", "values": {"electron_mass_mₑ": 0.36, "electron_masses_by_direction_mₑ": {"along b": 0.22, "at 18° from a": 0.5, "at 18° from the normal to the ab plane": 0.53}, "electron_density_of_states_mass_mₑ": 0.37, "effective_density_of_conduction_states_at_300_K_per_cm3": 5.6e+18, "conduction_bottom_at": "Γ", "distance_to_the_next_conduction_band_eV": 0.42, "hole_mass_mₑ": 5.1, "hole_masses_by_direction_mₑ": {"along b": 4.3, "at 15° from [101]": 4.6, "at 19° from [10−1]": 7.3}, "hole_density_of_states_mass_mₑ": 11, "effective_density_of_valence_states_at_300_K_per_cm3": 9.8e+20, "valence_top_at": "near k = (0.05, 0.19, −0.17)", "distance_to_the_next_valence_band_eV": 0.1}, "structure": {"cell": {"a": 6.284, "b": 6.025, "c": 6.728, "beta": 104.44}, "sites": [["Cs", "1a", 0, 0, 0], ["K", "1a", 0.3531, 0, 0.6689], ["K", "1b", 0.0867, 0.5, 0.3624], ["K", "1b", 0.741, 0.5, 0.6952], ["Ag", "2c", 0.5499, 0.2521, 0.1866], ["As", "1a", 0.7855, 0, 0.4549], ["As", "1b", 0.3087, 0.5, 0.9179]], "relaxed_in": "r²SCAN+rVV10", "starting_structure": "a calculated one from the Open Quantum Materials Database"}, "ground_state": {"method": "r²SCAN+rVV10", "program": "dft", "energy_above_hull_meV_per_atom": 18, "magnetic_order": "none"}, "notes_on_the_results": {"notes": ["HSE06 puts the valence top at zone-boundary point k = (0.5, 0, −0.5), so the holes' masses may differ from these."]}, "run_times": {"this_property": ["r²SCAN+rVV10 single point with band energies, 5 runs (8 atoms, 36 k-points): from 5 s (bands at 77 k-points) to 35 s (bands at 320 k-points) on 16 vCPUs, summing to 74 s.", "r²SCAN+rVV10 single point with band energies (8 atoms, 36 k-points, bands at 1 k-point): 10 s on 4 vCPUs (Intel Xeon).", "BoltzTraP2, band interpolation and Boltzmann transport (8 atoms, 6 bands, 589 irreducible k-points): 7 s on 4 vCPUs (AMD EPYC).", "Together these used 21 vCPU-minutes."]}}